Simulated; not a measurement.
{"formula": "CuInTe2", "space_group": "I-42d", "property": "the elastic constants, and the bulk, shear and Young's moduli", "method": {"name": "small strains, starting from the crystal as relaxed in RPBE", "program": "our DFT code", "run_in": "RPBE", "as_run": ["Our DFT code strained the relaxed crystal, in RPBE."], "in_general": "The cell is strained slightly along each independent direction, its atoms are relaxed, and the elastic constants are read from the stresses, in the ground state's own method and magnetic order. The moduli are Hill's means for a dense polycrystal at 0 K. They say how a perfect crystal gives at first, and nothing of when it yields or breaks. Our DFT code, VASP or ABINIT gives the forces and stresses, and our own scripts fit the constants to them. Outside our DFT code they also relax the atoms, and they correct VASP's stress for its cutoff."}, "notes": ["Our DFT code strained the relaxed crystal, in RPBE."], "values": {"bulk_modulus_in_GPa": 37, "shear_modulus_in_GPa": 19, "Young's_modulus_in_GPa": 48}, "structure": {"cell": {"a": 6.378, "c": 12.811}, "sites": [["Cu", "4a", 0, 0, 0], ["In", "4b", 0, 0, 0.5], ["Te", "8d", 0.2165, 0.25, 0.125]], "relaxed_in": "RPBE", "starting_structure": "a measured one from the Crystallography Open Database"}, "notes_on_the_results": {"notes": ["Elastic constants in GPa (atoms relaxed under strains of about 2%, x along a and y in the plane of a and b): C₁₁ = 52.5, C₁₂ = 29.3, C₁₃ = 28.7, C₃₃ = 52.4, C₄₄ = 24.9, C₆₆ = 25.4.", "A polycrystal, by Hill's mean: bulk modulus 36.8 GPa, shear modulus 18.5 GPa, Young's modulus 47.6 GPa, Poisson's ratio 0.28."]}, "run_times": {"this_calculation": ["Our DFT code, RPBE relaxation in a fixed cell for the elastic constants, 4 runs (8 atoms, 11×11×11 k-mesh): from 80 s to 7.6 min (both of those: 5 steps) on 16 vCPUs, summing to 19 min."]}}